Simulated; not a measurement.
{"formula": "CoSi", "space_group": "P2_13", "property": "the elastic constants, and the bulk, shear and Young's moduli", "method": {"name": "small strains, starting from the crystal as relaxed in r²SCAN", "program": "VASP 6.6.1", "run_in": "r²SCAN", "as_run": ["VASP strained the relaxed crystal, in r²SCAN."], "in_general": "The cell is strained slightly along each independent direction, its atoms are relaxed, and the elastic constants are read from the stresses, in the ground state's own method and magnetic order. The moduli are Hill's means for a dense polycrystal at 0 K. They say how a perfect crystal gives at first, and nothing of when it yields or breaks. Our DFT code, VASP or ABINIT gives the forces and stresses, and our own scripts fit the constants to them. Outside our DFT code they also relax the atoms, and they correct VASP's stress for its cutoff."}, "notes": ["VASP strained the relaxed crystal, in r²SCAN."], "structure": {"cell": {"a": 4.379}, "sites": [["Co", "4a", 0.104, 0.104, 0.104], ["Si", "4a", 0.4063, 0.4063, 0.4063]], "relaxed_in": "r²SCAN", "starting_structure": "a measured one from the Crystallography Open Database"}, "values": {"bulk_modulus_in_GPa": 249, "shear_modulus_in_GPa": 134, "Young's_modulus_in_GPa": 341}, "notes_on_the_results": {"notes": ["Elastic constants in GPa (atoms relaxed under strains of about 2%): C₁₁ = 424, C₁₂ = 162, C₄₄ = 136.", "A polycrystal, by Hill's mean: bulk modulus 249 GPa, shear modulus 134 GPa, Young's modulus 341 GPa, Poisson's ratio 0.27."]}, "run_times": {"this_calculation": ["The learned potential PET-OMat, finite-difference Hessian to precondition DFT's relaxation, 2 runs (8 atoms): 11 to 12 s each on 4 vCPUs (AMD EPYC).", "VASP, r²SCAN relaxation in a fixed cell for the elastic constants, 2 runs (8 atoms, 16×16×16 k-mesh, 3 steps): 42 to 62 min each on 32 vCPUs (Intel Xeon).", "Together these used 56 vCPU-hours."]}}